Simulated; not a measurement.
{"property": "adsorption energy", "adsorbate": "GeH4", "adsorbate_name": "germane", "adsorbate_formula": "H4Ge", "surface": "bare W(110)", "series": ["Adsorption of the hydrides of Ge, As, Se and Br on bare W(110), changing the element", "Adsorption of the compounds MH4 on bare W(110), changing the central atom M", "Adsorption of GeH4 on the close-packed faces of bare metals, changing the metal", "Adsorption of GeH4 on the metals, nitrides and oxides that meet in selective deposition, changing the surface"], "definition": "The energy of the slab with one adsorbate, less those of the relaxed clean slab and the free adsorbate, so that a negative one means binding. It has no zero-point, thermal or spin–orbit term.", "method": "Plane-wave PAW DFT, with a dipole correction and Gaussian smearing of 0.2 eV, extrapolated to none. r²SCAN+rVV10 relaxed the slabs at a cutoff of 570 eV with a Γ-centred 3×3 mesh. rev-vdW-DF2, vdW-DF2 and RPBE each relaxed the lowest structure and its references again, with no search of its own (so a looser form may be lower in it) and with the slab scaled to its own lattice, at 510 eV (570 for vdW-DF2). The free adsorbate is in a box, at Γ with 0.01 eV of smearing. The DFT code's cutoffs are the middle of a smooth edge, and its single points have its search for lower electronic states. The slab's runs have no spin.", "slab": "The slab was cut from the bulk crystal, with 4 atomic layers. The lowest 2 are held at the bulk's places. Its cell has 64 W, and one adsorbate on one side, which is 0.88 per nm².", "search": "The learned potential PET-MAD with D3 and another learned potential proposed poses from 208 starts and 48 further moves. DFT took a few steps in 12 trials, and went on to relax 7. The search was for the whole molecule, and didn't look for its reactions, whose products may lie much lower. Starts were put in contact, so a barrier may lie between the gas and a structure here.", "known_errors": "Against 21 measured energies of atoms, CH₃, CO and NO on late transition metals, most at a higher coverage than ours, r²SCAN+rVV10 failed our check. It missed them by 0.55 eV on average (23% of their mean), always binding too strongly, and changes between like cases by 0.14 eV (38%). The other methods' errors in the energies were 20% in rev-vdW-DF2, 8% in vdW-DF2 and 8% in RPBE. For CO and NO alone r²SCAN+rVV10's error was 51%, and it put CO on another site on 4 of 5 metals where it is measured on top. None of those adsorbates had Ge. Against the RPA on its own structures, on Cu, Ru, Mo and TiN, r²SCAN+rVV10 bound molecules more strongly by 0.42 eV on average (44%, in 38 cases), and atoms and radicals by 0.45 eV (12%, in 17). rev-vdW-DF2 did so by 21% and 13%. In 70 random cases, two searches that were at least as thorough as this one differed by over 0.05 eV in five (by up to 1.2 eV, or about 50%), and in a sixth only one of them found a minimum with the molecule whole. So a lower structure is missed in a few per cent or more. In 25 cases, 1.3 to 2 times the area moved the energy by 0.02 eV on average (1%), and 0.19 at most. On ten metallic faces two more held layers moved CO's and O's energies by 0.06 eV on average (2%), and by 0.13 at most.", "outcome": "No start stayed whole when DFT relaxed it, even one that began with no bond to the surface, so there is no value for the whole adsorbate. The rest is for the lowest product of those starts or of the same at other sites, which needn't be the lowest that there is.", "energy_of_that_product_eV": {"r²SCAN+rVV10": -4.85, "rev-vdW-DF2": -4.29, "vdW-DF2": -3.14, "RPBE": -3.67}, "agreement": "The 4 functionals agree on the sign. They span 1.71 eV, or 35% of r²SCAN+rVV10's value.", "in_r²SCAN+rVV10": {"geometry": {"about": "A bond here is a distance within 0.4 Å of the sum of two covalent radii, or 0.3 Å with H.", "binding": "It is split into GeH (bonded to the surface's W) and 3 × H (bonded to the surface's W). Within the adsorbate 3 Ge–H bonds opened.", "bonds_to_the_surface": {"adsorbate Ge (which had bonds to 4 H) to surface W": {"ang": [2.5, 2.5, 2.81, 2.95], "bond_index_ICOBI": [0.66, 0.66, 0.4, 0.32]}, "adsorbate H (which had bonds to 1 Ge) to surface W": {"ang": [1.92, 1.93, 1.93, 1.99, 1.99, 2.04, 2.04, 2.04, 2.04], "bond_index_ICOBI": [0.26, 0.25, 0.25, 0.22, 0.22, 0.2, 0.19, 0.2, 0.2]}}, "height_of_its_lowest_Ge_over_the_outermost_W_ang": 1.9, "its_most_changed_bonds_free_and_adsorbed_ang": {"Ge–H": [[1.52, 1.526]]}, "largest_move_in_the_slab_but_for_H_ang": {"W": 0.1}, "shortest_distance_to_its_periodic_images_ang": 5.45}, "rVV10's_term_within_the_whole_eV": -0.35, "bader_charges_e": {"net_on_the_adsorbate's_atoms": -1.86, "at_its_closest_bonds_before_and_after": {"adsorbate H (which had bonds to 1 Ge)": [-0.33, -0.5], "adsorbate Ge (which had bonds to 4 H)": [1.32, -0.12], "surface W": [-0.06, 0.17]}}, "dipole_of_the_free_adsorbate_debye": 0.0, "work_function_clean_and_covered_eV": [4.99, 4.81], "d_band_centre_of_the_clean_site_from_the_fermi_level_eV": {"W": 0.0}, "other_relaxed_structures": [{"binding": "It is split into GeH (bonded to the surface's W) and 3 × H (bonded to the surface's W). Within the adsorbate 3 Ge–H bonds opened.", "energy_from_the_same_zero_eV": -4.76}], "structure": {"about": "In Å, from the slab's nearest atom, with z along the outward normal.", "cell_ang": [[10.951, 0.0, 0.0], [-3.65, 10.325, 0.0], [0.0, 0.0, 24.0]], "adsorbate": ["Ge 1.75 -1.23 1.83", "H 4.19 0.95 1.01", "H 0.50 -4.27 1.01", "H -1.31 0.93 1.05", "H 1.83 -1.29 3.35"], "nearest_atoms_of_the_slab": ["W 0.00 0.00 0.00", "W 1.80 -5.18 -0.08", "W 5.48 0.03 -0.08", "W 2.74 0.09 -0.05", "W 0.83 -2.62 -0.05", "W -0.97 -5.14 -0.09", "W 4.53 2.63 -0.09", "W -0.94 2.60 -0.07", "W -2.76 0.02 -0.06", "W 3.62 -2.56 -0.03", "W -3.69 2.61 -0.10", "W 1.78 2.63 -0.10", "W -1.88 -2.55 -0.10", "W -1.84 1.30 -2.24", "W -0.04 -3.87 -2.28", "W 3.64 1.33 -2.28"]}}, "as_the_other_functionals_relaxed_it": {"rev-vdW-DF2": {"lattice_longer_by_percent": 0.3, "bond_from_its_Ge_to_W_ang": 2.52}, "vdW-DF2": {"lattice_longer_by_percent": 2.7, "bond_from_its_Ge_to_W_ang": 2.58}, "RPBE": {"lattice_longer_by_percent": 1.1, "bond_from_its_Ge_to_W_ang": 2.54}}, "orbital_levels_from_the_vacuum_eV": {"about": "An empty level within 1.2 eV of the vacuum is left out.", "r²SCAN+rVV10": {"free_adsorbate": {"highest_filled": -8.66}}}, "runs_below": "They are those on the slab with its adsorbate, and any that ran out of memory. The references' had like inputs, and are left out with their warnings. The first steps were stopped after six on purpose, which the DFT code can call a failure.", "run_times": ["relaxations with a learned potential, and not DFT (69 atoms): 31 s on one shared H100.", "search for poses with the learned potential PET-MAD-S 1.6.0 and D3 (69 atoms): 891 s on 16 vCPUs (AMD EPYC).", "r²SCAN+rVV10 first steps from several poses in the DFT code, 4 runs (69 atoms): 321 to 2,468 s each on 8 vCPUs (AMD EPYC, Intel Xeon).", "r²SCAN+rVV10 relaxation, 7 runs (69 atoms): 778 to 1,409 s each on 8 vCPUs (AMD EPYC).", "r²SCAN+rVV10 single point, 2 runs (69 atoms): 282 to 576 s each on 8 vCPUs (AMD EPYC).", "rev-vdW-DF2 relaxation (69 atoms): 164 s on 8 vCPUs (AMD EPYC).", "rev-vdW-DF2 single point (69 atoms): 71 s on 8 vCPUs (AMD EPYC).", "vdW-DF2 relaxation (69 atoms): 191 s on 8 vCPUs (AMD EPYC).", "vdW-DF2 single point (69 atoms): 80 s on 8 vCPUs (AMD EPYC).", "RPBE relaxation (69 atoms): 107 s on 8 vCPUs (AMD EPYC).", "RPBE single point (69 atoms): 87 s on 8 vCPUs (AMD EPYC)."]}